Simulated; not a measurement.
{"formula": "Pb3Ga3SbSi2O14", "space_group": "P321", "property": "effective masses", "method": {"name": "r²SCAN without spin–orbit coupling or phonons, as the bare bands' conductivity masses, averaged over each edge's carriers at 300 K", "program": "The DFT code and BoltzTraP2 26.3.1", "known_error": "Without spin–orbit coupling, masses in compounds of Tl, Pb, Bi, Po or At can be far off, and in our tests on two lead chalcogenides were about four times the measured ones or more."}, "notes": ["A carrier's mass is the harmonic mean over directions.", "The distance to the next band is the least at one k-point, among the states within 0.1 eV of the edge.", "Spin–orbit coupling on its heavy atoms can change the masses markedly.", "Coordinates of k are in the reciprocal axes of the conventional cell.", "The remaining notes are on the crystal's structure and ground state.", "The gap in r²SCAN is typically 20 to 30% too narrow, by our tests.", "With spin–orbit coupling a gap in r²SCAN is usually too narrow, so it needn't be nearer the real one than the gap without."], "values": {"electron_mass_mₑ": 0.53, "electron_masses_by_direction_mₑ": {"in the ab plane": 0.5, "along c": 0.63}, "electron_density_of_states_mass_mₑ": 0.53, "effective_density_of_conduction_states_at_300_K_per_cm3": 9.6e+18, "conduction_bottom_at": "A", "distance_to_the_next_conduction_band_eV": 1.62, "hole_mass_mₑ": 1.9, "hole_masses_by_direction_mₑ": {"in the ab plane": 2.0, "along c": 1.8}, "hole_density_of_states_mass_mₑ": 2.7, "effective_density_of_valence_states_at_300_K_per_cm3": 1.1e+20, "valence_top_at": "near k = (0, 0, 0.2)", "distance_to_the_next_valence_band_eV": 0.06}, "structure": {"cell": {"a": 8.362, "c": 5.095}, "sites": [["Pb", "3e", 0.4248, 0, 0], ["Ga", "3f", 0.7469, 0, 0.5], ["Sb", "1a", 0, 0, 0], ["Si", "2d", "1/3", "2/3", 0.4724], ["O", "2d", "1/3", "2/3", 0.7867], ["O", "6g", 0.0938, 0.2198, 0.7706], ["O", "6g", 0.173, 0.7013, 0.3426]], "relaxed_in": "r²SCAN", "starting_structure": "a calculated one from the Materials Cloud three-dimensional crystals database, as copied in the data set Massive Atomic Diversity"}, "ground_state": {"method": "r²SCAN", "program": "dft", "energy_above_hull_meV_per_atom": 0, "magnetic_order": "none"}, "run_times": {"this_property": ["r²SCAN single point with band energies, 5 runs (23 atoms, 36 k-points): from 12 s (bands at 31 k-points) to 60 s (bands at 320 k-points) on 16 vCPUs (AMD EPYC), summing to 2.9 min.", "r²SCAN single point with band energies, 2 runs (23 atoms, 36 k-points): 15 s (bands at 1 k-point) and 20 s (bands at 14 k-points) on 4 vCPUs (AMD EPYC).", "BoltzTraP2, band interpolation and Boltzmann transport (23 atoms, 4 bands, 235 irreducible k-points): 9 s on 4 vCPUs (AMD EPYC).", "Together these used 49 vCPU-minutes."]}}